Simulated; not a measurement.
{"formula": "BaTi4O9", "space_group": "Pmmn", "property": "point defect", "of": {"defect": "Cl on O's site", "site": ["O", "4e", 0.25, 0.5956, 0.938]}, "method": {"name": "DD-RSH-CAM supercell at one k-point, with the atoms relaxed from where r²SCAN left them after a search in PBEsol, and corrected for its size, with r²SCAN's changes of energy in a larger supercell of 224 atoms", "program": "VASP 6.6.1, with our DFT code for the band gap and the permittivities, and pydefect 0.10.1 for the correction", "known_error": "Seventeen donors' levels were 0.19 eV from measured ones on average, but the six deeper than 0.1 eV were 0.4 off and the worst 1.7; those tests had no larger supercell and no relaxation in the hybrid."}, "notes": ["VASP then relaxed the perfect cell and four of the defect's structures in DD-RSH-CAM, on the same lattice. The perfect cell's atoms moved by up to 0.08 Å, which gained 0.42 eV, and the defect's structures were given the same moves beforehand. The valence-band top is the perfect cell's highest level, moved by r²SCAN's step from its k-point to the true top. The gap of 5.68 eV is DD-RSH-CAM's by our DFT code on r²SCAN's structure, plus the 0.07 eV by which relaxing widened it at the cell's k-point. DD-RSH-CAM's share of exact exchange falls from 100% at short range to 19% at long range, which is the inverse of the crystal's electronic permittivity, and is half way between at 0.3 Å. Where a band edge is made of d levels whose shell isn't full, DD-RSH-CAM's gap can be far too wide: by 1 to 3 eV in the monoxides from MnO to NiO (Liu et al., 2020, J. Phys.: Condens. Matter 32, 015502). In our tests it is 0.7 eV too wide in TiO₂, whose shell is empty, and in LiCoO₂, whose cobalt has no moment, it is 6.5 eV where HSE06 gives 4.2.", "Only the nearest neighbours are listed, so longer bonds may be left out. An element's sites are numbered in the order in which the structure lists them.", "The remaining notes are on the crystal's structure and ground state.", "In a wide-gap oxide of Ti, V, Nb, Ta, Mo or W, the gap in r²SCAN is typically 0 to 15% below the measured edge of absorption, by our tests."], "caution": "Some of these results are doubtful; see the notes after them.", "structure": {"origin_choice": 2, "cell": {"a": 3.786, "b": 14.571, "c": 6.323}, "sites": [["Ba", "2a", 0.25, 0.25, 0.2118], ["Ti", "4e", 0.25, 0.538, 0.695], ["Ti", "4e", 0.25, 0.6284, 0.248], ["O", "2b", 0.25, 0.75, 0.1604], ["O", "4e", 0.25, 0.0104, 0.3485], ["O", "4e", 0.25, 0.0994, 0.7593], ["O", "4e", 0.25, 0.5956, 0.938], ["O", "4e", 0.25, 0.6511, 0.5431]], "relaxed_in": "r²SCAN", "starting_structure": "a calculated one from the Materials Project"}, "values": {"host_band_gap_eV": 5.68, "stable_charges": [1, 0], "further_charges_may_be_stable": true, "transition_levels": [{"charges": "+1/0", "above_valence_band_eV": 4.02, "below_conduction_band_eV": 1.66}], "capture_of_a_carrier": {"charge_before": 0, "captures": "hole", "zero_phonon_line_eV": 4.02, "relaxation_energy_eV": 1.1, "mean_phonon_energy_meV": 84, "huang_rhys_factor": 13.1, "classical_barrier_to_nonradiative_capture_eV": 1.94, "emission_peak_if_radiative_eV": 2.92, "emission_width_at_300_K_eV": 0.74}}, "ground_state": {"method": "r²SCAN", "program": "our DFT code", "energy_above_hull_meV_per_atom": 9, "magnetic_order": "none"}, "notes_on_the_results": {"notes": ["Charges from +1 to −1 were calculated, in a supercell of 112 atoms whose images lie 9.9 Å apart. There, at one mean-value k-point, away from Γ, VASP relaxed 33 defect structures with PBEsol, and then, with r²SCAN, the best at each charge that the defect held. A relaxation stops, often at its first step in the second functional, once it is predicted to gain under 4 meV more in the first or 8 meV in the second, and that gain is counted. One that runs out of steps may have up to 50 meV left. The size correction (after Kumagai and Oba) uses a static permittivity of 37 to 57 by axis. Each of three sites of O had its own search through the charges. The numbers here are for the site O4, on which the defect costs least in r²SCAN, to within 0.05 eV, at a charge of 0. Of the five sites that O has, only three were calculated.", "With r²SCAN, VASP also relaxed the states that are stable or nearly so in a larger supercell, of 224 atoms whose images lie 14.7 Å apart, and corrected them likewise. That changed their energies by −0.03 eV at +1 and −0.05 eV at 0. DD-RSH-CAM wasn't run in that cell, and its energies at those charges are given the same changes.", "As the Fermi level rises through the gap, the defect's charge goes from +1 to 0. (+1/0) lies 4.02 eV above the valence-band top and 1.66 eV below the conduction-band bottom. No negative state was found to be stable in the gap (but no starting structure put a second electron into the first one's distortion).", "Counting from the valence-band top, the study from r²SCAN's energies, in HSE06's gap of 4.4 eV, has (+1/0) at 3.83 eV. That puts (+1/0) 0.60 eV below HSE06's conduction-band bottom. That study's energy at a charge of 0 isn't plain r²SCAN's, whose self-interaction tends to spread a carrier. The trapped electron's energy is taken from its orbital, as calculated in the same structure without that carrier.", "At a charge of +1, it has 2 Ti at 2.28 to 2.40 Å, 2 O at 2.67 to 2.74 Å and 2 Ba at 3.15 Å, where O had 2 Ti at 1.74 to 2.01 Å, 2 O at 2.60 to 2.67 Å and 2 Ba at 3.09 Å. At a charge of 0, with one unpaired electron and 96% of the atoms' spin on one Ti, it has 2 Ti at 2.27 to 2.38 Å, 2 O at 2.70 Å and 2 Ba at 3.11 Å, where O had 2 Ti at 1.74 to 2.01 Å, 2 O at 2.60 to 2.67 Å and 2 Ba at 3.09 Å.", "The defect's own relaxation in DD-RSH-CAM gained 0.07 eV at +1, 0.20 eV at 0 and 0.33 eV at −1. With self-interaction taken out, the study in r²SCAN traps an electron 0.60 eV from the conduction-band bottom, at a charge of 0. Methods can differ by half an eV or more on such a carrier, even on one structure.", "At a charge of 0 the defect can capture a hole from the valence-band top, which frees 4.02 eV. The atoms then move, by 2.2 amu^½ Å in mass-weighted distance, and give 1.10 eV to phonons, so the emission peaks at 2.92 eV. Of that relaxation, 0.30 eV is the correction for the cell's size, mostly for the ions' polarisation beyond it. The motion and its forces are only those within the cell. By the forces that set off that motion, the phonons' mean energy is 84 meV, and so the Huang–Rhys factor is 13. That makes the band 0.72 eV wide at half its height in the cold, and 0.74 eV at 300 K. The two states' parabolas cross 1.9 eV up, which is the classical barrier to capture without light. Any error in DD-RSH-CAM's gap passes into these energies. Stiff modes rule the phonons' mean energy, so the Huang–Rhys factor is a lower bound. This hybrid's light wasn't checked against measurement.", "At a charge of −1 the extra electrons spread widely from each of the search's usual starting structures that settled in PBEsol, whose conduction band lies too low. A DX centre isn't ruled out.", "The levels on the other sites are only for information, and are from r²SCAN's energies in the first supercell, counted from HSE06's valence-band top. On O1 it costs 0.22 eV more in mid-gap, and has (+1/0) at 3.83 eV. On O2 it costs 1.34 eV more in mid-gap, and has (+1/0) at 4.09 eV."]}, "run_times": {"this_property": ["Our DFT code, r²SCAN DFPT permittivity and Born charges with their ground state (28 atoms, 24 k-points, further k-points of its own for the field's response): 24 s on 16 vCPUs (AMD EPYC).", "Our DFT code, RPA@r²SCAN dielectric matrix at one q-point with its ground state (28 atoms, 4 k-points, 1,455 empty bands, 150 eV screening cutoff): 68 s on 16 vCPUs (AMD EPYC).", "Our DFT code, DD-RSH-CAM single point (28 atoms, 18 k-points): 82 s on 16 vCPUs (AMD EPYC).", "Our DFT code, DD-RSH-CAM's screened stand-in single point with band energies (28 atoms, 18 k-points, bands at 8 k-points): 3.9 min on 16 vCPUs (AMD EPYC).", "Our DFT code, r²SCAN single point (28 atoms, 24 k-points): 21 s on 4 vCPUs (AMD EPYC).", "Our DFT code, HSE06 single point with band energies (28 atoms, 18 k-points, bands at 8 k-points): 3.5 min on 16 vCPUs (AMD EPYC).", "Our DFT code, r²SCAN single point with band energies (28 atoms, 64 k-points, bands at 4 k-points): 36 s on 4 vCPUs (AMD EPYC).", "Our DFT code, r²SCAN DFPT Γ-point phonons, permittivity and Born charges with their ground state (28 atoms, 24 k-points, further k-points of its own for the field's response): 1.8 min on 16 vCPUs (Intel Xeon).", "pydefect, finite-size charge corrections, 51 runs: 2 to 11 s each on 4 vCPUs (AMD EPYC), summing to 2.8 min.", "Its runs, timed or not, include those on the perfect crystal, and the semilocal search for the defect's structures."]}}